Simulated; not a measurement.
{"formula": "CsAuSiH6", "space_group": "P1", "property": "relaxed structure and formation energy", "method": {"name": "r²SCAN", "program": "dft", "known_error": "On compounds other than oxides and halides in our tests, it missed measured formation enthalpies by 0.06 eV per atom and volumes by 1.6% on average. Its competing phases and elements may have used any of our builds. Put on one zero, their energies agreed within 0.13 meV per atom in nine of ten, but about one magnetic run in fifty ended in another state."}, "notes": ["The values with spin–orbit coupling rest on a further run, with no atom moved. All the others leave it out.", "The hull is built from a list of measured and predicted phases of these elements, in the same method. Most of those were relaxed by a learned potential and then loosely by DFT, which in a few left the potential's cell as it was.", "In our tests the cohesive energies of 22 transition metals missed by 0.4 eV per atom on average, and a compound carries its elements' errors in proportion.", "The formation energy leaves out zero-point energy, which matters with so much hydrogen.", "A label such as H1 counts that element's sites, in the structure's order.", "The formation energy is relative to bcc Cs, fcc Au, diamond Si and H₂ molecules.", "Our list of phases has no other structure of this formula, so none was compared.", "The gap in r²SCAN is typically 20 to 30% too narrow, by our tests.", "With spin–orbit coupling a gap in r²SCAN is usually too narrow, so it needn't be nearer the real one than the gap without."], "values": {"formation_energy_eV_per_atom": -0.116, "energy_above_hull_meV_per_atom": 44, "cohesive_energy_eV_per_atom": 2.65, "band_gap_eV": 4.28, "gap_is_direct": false, "least_direct_gap_eV": 4.34, "density_g_per_cm3": 3.92, "volume_Å3_per_atom": 17.11, "magnetic_order": "none", "formation_energy_with_spin_orbit_eV_per_atom": -0.114, "band_gap_with_spin_orbit_eV": 4.1, "least_direct_gap_with_spin_orbit_eV": 4.16, "dimensions_of_bonding": 3, "is_polar": true, "nearest_neighbours_Å": {"Si–H": 1.47, "Au–H": 1.64, "Cs–H": 2.88}, "neighbours": {"Cs": "11 H at 2.88 to 3.59 Å and 2 Au at 3.53 and 3.62 Å (Au–Cs–Au 83°)", "Au": "2 H at 1.64 and 1.65 Å (178° apart)", "Si": "4 H (1 at 1.47 and 3 at 1.48 Å) [SiH₄ tetrahedron]", "H1 and H3": "1 Si at 1.47 to 1.48 Å and 1 Cs at 2.88 to 3.12 Å", "H2 and H6": "1 Si at 1.48 Å and 2 Cs at 3.14 to 3.44 Å", "H4": "1 Au at 1.65 Å and 3 Cs (1 at 3.08, 1 at 3.49 and 1 at 3.52 Å)", "H5": "1 Au at 1.64 Å and 1 Cs at 3.33 Å"}, "shortest_distances_of_other_pairs_Å": {"Au–Si": 3.48, "Cs–Si": 3.98}, "lowest_mixture_of_other_formulas": [{"formula": "SiH4", "space_group": "P2_1/c", "share_of_atoms": 0.278, "formation_energy_eV_per_atom": -0.004, "structure_is_from": "the Materials Project"}, {"formula": "H2", "share_of_atoms": 0.278}, {"formula": "Cs2SiH6", "space_group": "Fm-3m", "share_of_atoms": 0.25, "formation_energy_eV_per_atom": -0.285, "structure_is_by_analogy": true}, {"formula": "Cs2Au4Si", "space_group": "F-43m", "share_of_atoms": 0.194, "formation_energy_eV_per_atom": -0.454, "structure_is_from": "our own calculations"}], "energy_above_that_mixture_meV_per_atom": 44}, "structure": {"cell": {"a": 4.723, "b": 5.08, "c": 6.897, "alpha": 100.78, "beta": 108.44, "gamma": 89.2}, "sites": [["Cs", "1a", 0, 0, 0], ["Au", "1a", 0.6486, 0.6782, 0.2813], ["Si", "1a", 0.2393, 0.4104, 0.6235], ["H", "1a", 0.1376, 0.3662, 0.3942], ["H", "1a", 0.4151, 0.6693, 0.7084], ["H", "1a", 0.4267, 0.1883, 0.6943], ["H", "1a", 0.4655, 0.4562, 0.0735], ["H", "1a", 0.8305, 0.9056, 0.4839], ["H", "1a", 0.9806, 0.4213, 0.7025]], "relaxed_in": "r²SCAN", "before_relaxation": {"source": "a calculated one from the Alexandria database", "space_group": "P1", "cell": {"a": 4.767, "b": 5.092, "c": 6.664, "alpha": 99.8, "beta": 109.8, "gamma": 90.92}, "sites": [["Cs", "1a", 0, 0, 0], ["Au", "1a", 0.6384, 0.6756, 0.2789], ["Si", "1a", 0.2306, 0.4304, 0.6201], ["H", "1a", 0.1051, 0.4043, 0.3796], ["H", "1a", 0.407, 0.6939, 0.7134], ["H", "1a", 0.4243, 0.2073, 0.6767], ["H", "1a", 0.4785, 0.4298, 0.0675], ["H", "1a", 0.7956, 0.9294, 0.4823], ["H", "1a", 0.9828, 0.4214, 0.7087]]}}, "notes_on_the_results": {"notes": ["DFT reaches this structure both by itself and after a learned potential has taken the relaxation's first steps. No distortion of lower symmetry was looked for, except any that an order of spins or orbitals brings, so the crystal may be unstable against one.", "No moments survive from a start with parallel spins.", "The band gap is indirect, from a point near k = (0.02, 0.25, 0.39) to a point near k = (0.43, 0.03, −0.11). The least direct gap lies at a point near k = (0.43, 0.03, −0.11). Here k is in the reciprocal axes of the conventional cell."]}, "run_times": {"relaxation_and_ground_state": ["The learned potential PET-MAD, first guess at the structure, which DFT may not use (9 atoms): 18 s on 4 vCPUs (Intel Xeon).", "r²SCAN single point, 3 runs (9 atoms): from 7 s (48 k-points) to 21 s (72 k-points, spin-polarised) on 4 vCPUs (Intel Xeon), summing to 48 s.", "r²SCAN single point (9 atoms, 280 k-points): 8 s on 16 vCPUs (Intel Xeon).", "r²SCAN relaxation, 2 runs (9 atoms, 72 k-points): 6 s (2 steps) and 10 s (8 steps) on 16 vCPUs (Intel Xeon).", "r²SCAN relaxation (9 atoms, 48 k-points, 5 steps): 8 s on 4 vCPUs (Intel Xeon).", "r²SCAN single point with band energies (9 atoms, 72 k-points, bands at 228 k-points): 7 s on 16 vCPUs (Intel Xeon).", "r²SCAN single point with band energies, 3 runs (9 atoms, 72 k-points): from 6 s (bands at 15 k-points) to 17 s (bands at 61 k-points) on 4 vCPUs (Intel Xeon), summing to 35 s.", "r²SCAN+SOC single point with band energies, 2 runs (9 atoms, 48 k-points): 5 s (bands at 17 k-points) and 8 s (with a search for the band edges over many further k-points) on 16 vCPUs.", "Together these used 19 vCPU-minutes."]}}